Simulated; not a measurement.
{"formula": "Sc3NiIr2", "space_group": "P-3m1", "property": "magnetic moments under pressure", "method": {"name": "r²SCAN, from cells of slightly less and more volume with the shape and atoms relaxed, at 0 K", "program": "dft", "known_error": "In our tests of r²SCAN on three strongly magnetic metals, the net moment's fall with pressure was within 12% of the measured one in two of them, but three times too small in YFe₂, and in 29 crystals whose d ln m/d ln V was 1 or more, another meta-GGA found no magnetic order in half, and typically differed by a factor of two in the rest."}, "notes": ["The values leave out spin–orbit coupling."], "caution": "The crystal's structure or ground state is in some doubt; see the notes after the results.", "structure": {"cell": {"a": 4.52, "c": 11.078}, "sites": [["Sc", "2c", 0, 0, 0.2482], ["Sc", "2d", "1/3", "2/3", 0.0827], ["Sc", "2d", "1/3", "2/3", 0.5845], ["Ni", "2d", "1/3", "2/3", 0.8312], ["Ir", "1a", 0, 0, 0], ["Ir", "1b", 0, 0, 0.5], ["Ir", "2d", "1/3", "2/3", 0.3308]], "relaxed_in": "r²SCAN", "starting_structure": "a guess, made by putting other elements into another crystal's structure, and relaxing or resizing it with learned potentials"}, "values": {"log_moment_slope_with_log_volume": 4.9, "hydrostatic_bulk_modulus_GPa": 154}, "ground_state": {"method": "r²SCAN", "program": "dft", "energy_above_hull_meV_per_atom": 2, "magnetic_order": "antiferromagnetic"}, "notes_on_the_results": {"notes": ["With 2% less and more volume (steps of 0.02 in ln V), and the shape and atoms relaxed, in the same magnetic order, the pressure changes by +3.21 and −2.95 GPa, which is a bulk modulus of 154 GPa. Each 1% of volume changes a by 0.33% and c by 0.34%.", "The integral of the spin density's size, which is 0.14 μB per atom, changes by −10.17% when squeezed and by +9.44% when stretched, so d ln m/d ln V is 4.90.", "The remaining notes are on the crystal's structure and ground state.", "Only some starts reach its moments, and DFT often gives such a metal moments that the real one lacks, so this one's may not be real."]}, "run_times": {"this_property": ["r²SCAN relaxation in a fixed cell, 5 runs (24 atoms, 288 k-points, spin-polarised): from 34 s (1 step) to 2.1 min (4 steps) on 16 vCPUs, summing to 6.2 min."]}}